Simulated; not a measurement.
{"formula": "Rb3Tl2O4", "space_group": "C2/c", "property": "electric field gradients and quadrupole couplings", "method": {"name": "r²SCAN", "program": "dft", "known_error": "In our tests on 74 crystals, 83 quadrupole couplings of various elements lay typically 10% from the measured ones, and within 25% four times in five, though small ones can be far off."}, "notes": ["The gradients are for atoms at rest. Vzz is the tensor's principal value of largest size. A coupling is the size of eQVzz/h, for the isotope's tabulated quadrupole moment Q (Stone, IAEA, INDC(NDS)-0833, 2021). A site's number counts its element's sites in the structure's order.", "Spin–orbit coupling is left out, which can move the gradients at and beside Tl. In our tests it moved some heavy elements' by next to nothing, and Bi's in Bi₂Se₃ by over half.", "We haven't compared a gradient at Tl with measurement, so the known error doesn't cover it."], "caution": "Some of these results are doubtful; see the notes after them.", "values": {"sites": {"Rb1": {"Vzz_1e21_V_per_m2": -7.25, "asymmetry": 0.2, "Vzz_axis": "at 54° to its shortest bond (to O)", "isotope": "87Rb", "quadrupole_coupling_size_MHz": 23.4, "highest_NQR_line_MHz": 11.8}, "Rb2": {"Vzz_1e21_V_per_m2": -5.98, "asymmetry": 0.86, "Vzz_axis": "towards a neighbouring O", "isotope": "87Rb", "quadrupole_coupling_size_MHz": 19.3, "highest_NQR_line_MHz": 10.8}, "Tl": {"Vzz_1e21_V_per_m2": -20.0, "asymmetry": 0.75}, "O1": {"Vzz_1e21_V_per_m2": 9.31, "asymmetry": 0.73, "isotope": "17O", "quadrupole_coupling_size_MHz": 5.76, "highest_NQR_line_MHz": 1.59}, "O2": {"Vzz_1e21_V_per_m2": 11.5, "asymmetry": 0.55, "isotope": "17O", "quadrupole_coupling_size_MHz": 7.1, "highest_NQR_line_MHz": 2.02}}}, "structure": {"cell": {"a": 12.011, "b": 10.798, "c": 6.38, "beta": 92.88}, "sites": [["Rb", "4e", 0, 0.0788, 0.25], ["Rb", "8f", 0.1094, 0.3175, 0.5494], ["Tl", "8f", 0.2326, 0.1072, 0.9266], ["O", "8f", 0.1217, 0.2687, 0.0158], ["O", "8f", 0.1871, 0.0666, 0.5873]], "relaxed_in": "r²SCAN", "starting_structure": "a calculated one from the Alexandria database"}, "ground_state": {"method": "r²SCAN", "program": "dft", "energy_above_hull_meV_per_atom": 77, "magnetic_order": "none"}, "notes_on_the_results": {"notes": ["At Tl, O1 and O2, a coarser mesh of k-points may change the gradient by up to a quarter, or by 0.04 × 10²¹ V/m² where it is small.", "Where the asymmetry is near 1, Vzz's sign and axis say little."]}, "run_times": {"this_property": ["r²SCAN single point with electric field gradients, 2 runs (18 atoms): 11 s (224 k-points) and 21 s (448 k-points) on 16 vCPUs (AMD EPYC)."]}}